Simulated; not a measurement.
{"formula": "NiRuSe4", "space_group": "P2_1/c", "property": "band gap", "method": {"name": "HSE06, without phonons or spin–orbit coupling", "program": "dft", "known_error": "In our tests on 44 magnetic insulators of 3d metals, HSE06 missed the measured gap, mostly an edge of absorption, by 0.7 eV on average, and was usually too wide."}, "notes": ["HSE06 can open a false gap in a magnetic chalcogenide, pnictide or intermetallic compound of V, Cr, Fe, Co or Ni that is really a metal, or make a real gap far too wide: in one of our tests three times the measured one.", "Coordinates of k are in the reciprocal axes of the conventional cell.", "The remaining notes are on the crystal's structure and ground state.", "r²SCAN's large moments can open a gap in a chalcogenide or pnictide of Fe, Co or Ni that is really a metal, as FeSe is, though a real gap may also be over twice as wide.", "r²SCAN can choose the wrong magnetic order, or give one to a crystal that really has none."], "structure": {"cell": {"a": 6.002, "b": 6.006, "c": 6.004, "beta": 90.21}, "sites": [["Ni", "2a", 0, 0, 0], ["Ru", "2d", 0.5, 0, 0.5], ["Se", "4e", 0.1194, 0.115, 0.3866], ["Se", "4e", 0.3871, 0.6204, 0.3789]], "relaxed_in": "r²SCAN", "starting_structure": "a calculated one, made by putting other elements into a structure from the Materials Project or the Crystallography Open Database and relaxing it with the learned potential PET-OMat"}, "values": {"band_gap_eV": 0.82, "gap_type": "indirect", "valence_top_at": "zone-boundary point k = (0, 0.5, 0)", "conduction_bottom_at": "Γ", "least_direct_gap_eV": 1.03, "least_direct_gap_at": "Γ"}, "ground_state": {"method": "r²SCAN", "program": "dft", "energy_above_hull_meV_per_atom": 8, "band_gap_eV": 0.05, "magnetic_order": "antiferromagnetic"}, "run_times": {"this_property": ["HSE06 single point with band energies (12 atoms, 36 k-points, bands at 10 k-points, spin-polarised): 90 s on 16 vCPUs (AMD EPYC).", "PBEsol+U single point, 6 runs (12 atoms, 16 k-points, spin-polarised): 12 to 47 s each on 4 vCPUs (AMD EPYC), summing to 2.7 min.", "PBEsol+U search for the lowest filling of the orbitals (12 atoms, 16 k-points, spin-polarised, light settings): 27 s on 4 vCPUs (AMD EPYC).", "HSE06 single point with band energies (12 atoms, 36 k-points, bands at 10 k-points, spin-polarised): 12 min on 16 vCPUs (AMD EPYC).", "Together these used 3.7 vCPU-hours."]}}